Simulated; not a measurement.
{"formula": "Li2(OH)I", "space_group": "Pnma", "property": "point defect", "of": {"defect": "H vacancy"}, "method": {"name": "HSE06 supercell at one k-point, with the atoms held where r²SCAN left them after a search in PBEsol, and corrected for its size", "program": "VASP 6.6.1, with our DFT code for the band gap and the permittivities, and pydefect 0.10.1 for the correction"}, "notes": ["Charges from +3 to −1 were calculated, in a supercell of 80 atoms whose images lie 12.3 Å apart. There, at one mean-value k-point, away from Γ, VASP relaxed eleven defect structures with PBEsol, and then, with r²SCAN, the best at each charge that the defect held. A relaxation stops, often at its first step in the second functional, once it is predicted to gain under 4 meV more in the first or 8 meV in the second, and that gain is counted. One that runs out of steps may have up to 50 meV left. The size correction (after Kumagai and Oba) uses a static permittivity of 4.3 to 5.0 by axis.", "Only the nearest neighbours are listed, so longer bonds may be left out.", "The remaining notes are on the crystal's structure and ground state.", "The gap in r²SCAN is typically 20 to 30% too narrow, by our tests.", "With spin–orbit coupling a gap in r²SCAN is usually too narrow, so it needn't be nearer the real one than the gap without."], "caution": "Some of these results are doubtful; see the notes after them.", "values": {"host_band_gap_eV": 5.45, "stable_charges": [1, 0, -1], "transition_levels": [{"charges": "+1/0", "above_valence_band_eV": 1.58, "below_conduction_band_eV": 3.87}, {"charges": "0/-1", "above_valence_band_eV": 2.27, "below_conduction_band_eV": 3.18}]}, "structure": {"cell": {"a": 10.335, "b": 5.556, "c": 6.664}, "sites": [["Li", "8d", 0.1095, 0.0004, 0.061], ["O", "4c", 0.4804, 0.25, 0.4177], ["H", "4c", 0.4499, 0.25, 0.2804], ["I", "4c", 0.3258, 0.25, 0.9154]], "relaxed_in": "r²SCAN", "starting_structure": "a calculated one from the Materials Project"}, "ground_state": {"method": "r²SCAN", "program": "our DFT code", "energy_above_hull_meV_per_atom": 0, "magnetic_order": "none"}, "notes_on_the_results": {"notes": ["VASP then ran HSE06 on four of the defect's structures and on the perfect cell, with the atoms held. Those are the states that were stable in r²SCAN or might become so, and the hybrid hasn't tested any other charge. The valence-band top is the perfect cell's highest level, moved by r²SCAN's step from its k-point to the true top, and the gap of 5.4 eV is HSE06's by our DFT code. These values leave out spin–orbit coupling, which narrows the ground state's gap by 0.24 eV.", "As the Fermi level rises through the gap, the defect's charge goes from +1 to 0, then −1. (+1/0) lies 1.58 eV above the valence-band top and 3.87 eV below the conduction-band bottom. (0/−1) lies 2.27 eV above the valence-band top and 3.18 eV below the conduction-band bottom.", "Counting from the valence-band top, the study from r²SCAN's energies, in the same gap, has (+1/0) at 1.38 eV; (0/−1) at 2.32 eV.", "At a charge of −1, its nearest O (at first 0.97 Å away) moves about 0.25 Å outwards. At a charge of 0, with one unpaired electron and 85% of the atoms' spin on one O, its nearest O (at first 0.97 Å away) moves about 0.15 Å inwards. At a charge of +1, one I atom nearby moves 1.4 Å towards the site, and then has 1 O at 1.97 Å.", "HSE06 often makes so wide a gap too narrow, by a few tenths of an eV or, in the widest, by over 2 eV, so levels may lie further from one edge or both than is given, and one just inside the true gap may be missed.", "The remaining notes are on the crystal's structure and ground state.", "The competing phase LiI in space group P6_3mc has its ions in tetrahedra, and isn't the usual form, which is rock salt."], "on_the_method": {"known_error": "This sort of defect wasn't checked systematically, but donors' levels deeper than 0.1 eV were 0.3 eV from measured ones on average, and anion vacancies' 0.5 eV."}}, "run_times": {"this_property": ["Our DFT code, r²SCAN single point (20 atoms, 24 k-points): 11 s on 4 vCPUs (AMD EPYC).", "Our DFT code, HSE06 single point with band energies (20 atoms, 18 k-points, bands at 2 k-points): 52 s on 16 vCPUs (AMD EPYC).", "Our DFT code, r²SCAN single point with band energies (20 atoms, 64 k-points, bands at 4 k-points): 17 s on 4 vCPUs (AMD EPYC).", "Our DFT code, r²SCAN DFPT Γ-point phonons, permittivity and Born charges with their ground state (20 atoms, 24 k-points, further k-points of its own for the field's response): 28 s on 16 vCPUs (AMD EPYC).", "pydefect, finite-size charge corrections, 15 runs: 2 to 3 s each on 4 vCPUs, summing to 34 s.", "Its runs, timed or not, include those on the perfect crystal, and the semilocal search for the defect's structures."]}}